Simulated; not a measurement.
{"material": "amorphous Ba₀.₈Zr₀.₂O₁.₂ on InGaAs₂", "family": "amorphous insulators on silicon, germanium and other cubic channels", "design": {"channel": "InGaAs2", "host": "Ba", "guest": "Zr", "share": 0.2, "nitrogen": 0}, "what": "one periodic stack of amorphous Ba₀.₈Zr₀.₂O₁.₂ and InGaAs₂(001), with two interfaces", "formula": "Ba44Ga24In24Zr11As40O78", "method": "A stack is periodic, with two abrupt interfaces on InGaAs₂(001), and has no native oxide, interlayer, hydrogen or fixed charge. Both of the channel's faces end in Ga and In. The insulator has just enough extra anions to take the electrons of the faces' cut bonds. The channel is an unstrained, ordered cell of eight atoms, and not a random alloy. The insulator was melted and quenched between the faces by the learned potential PET-MAD, with every mass set to 25 u, under restraints that keep the channel whole, its back bonds free of anions, the anions apart and the film unpolarised. Then r²SCAN relaxed it for up to about eight steps at one k-point, with the channel's inner planes held, and lined up the two sides by the potentials at their atoms. The insulator's edges are medians over 6 cells of the glass alone, which PET-MAD quenched and r²SCAN relaxed. They are from PBE0 with 1/ε∞ of exact exchange, in one snapshot of PET-MAD's zero-point and 300 K vibrations. The channel's edges are HSE06's at r²SCAN's lattice, with the valence edge raised as spin–orbit coupling raises r²SCAN's. The code is our DFT code, but for the channel's lattice and spin–orbit shift and the glass's ε∞, which are VASP's.", "check_against_measurements": {"summary": "This method failed its check, against internal photoemission from one group on 12 channels and photoemission from seven groups on silicon. Between channels, a change in the insulator's conduction edge over the channel's valence edge was 0.68 eV off (root mean square), where 0.5 was allowed and predicting no change gives 0.70. A change of insulator was 0.69 eV off for electrons, against 0.64, and 0.87 for holes, against 0.92. Without silica, both were about twice as far off as predicting no change. Against internal photoemission, the conduction edges of insulators other than silica lay 0.5 eV too low on silicon, on average, and 0.5 eV too high on germanium. Barriers for holes were 0.7 eV too high on average, and Al₂O₃'s and HfO₂'s on silicon 0.9 to 2.3 eV too high. Nine of the alloy channels weren't compared, SiGe among them. The channel's gap, which the barrier for electrons subtracts, is unchecked, as are the density, the permittivity and the bonds.", "properties": {}}, "caveats": ["The potential feels no long-range field, and it sets where the ions near the interface end up, and so the interface's dipole. Melting eight pairs again in r²SCAN moved their mean barriers by up to 0.7 eV, and the standard errors leave that out.", "A stack has a gap if r²SCAN gives it over 0.3 eV at its one k-point. The others are averaged in, and the mean is unsound if they are the majority.", "By our own rule, a cell is partly crystallised if its cations' strongest Bragg peak is over half a perfect crystal's. Glassy ones have 0.15 to 0.4 of it, and some lie between.", "The hybrid's gaps of these glasses can miss those of real films by about 2 eV either way. Silica's is 9.9 eV against a measured 8.9 (Afanas'ev and Stesmans, 2000)."], "this_stack": {"electron_barrier_ev": 2.171, "hole_barrier_ev": 1.513, "r2scan_gap_at_one_k_point_ev": 1.549}, "mean_of_all_stacks": {"electron_barrier_ev": 1.946, "hole_barrier_ev": 1.739, "percent_with_a_gap": 100.0}, "partly_crystallised": false, "strongest_bragg_peak_of_the_cations": 0.207, "mean_atom_of_the_channel_faces": {"bonds_to_insulator_anions": 1.938, "bonds_to_insulator_cations": 0.0, "bonds_along_the_face": 0.0, "share_with_under_four_bonds": 0.062}, "largest_force_left_ev_angstrom": 0.622, "quench_ps": 13.8, "structure_from_learned_potential": {"lattice_angstrom": [[11.782, 0.0, 0.0], [0.0, 11.782, 0.0], [0.0, 0.0, 38.766]], "sites_fractional": [["Ga", 0.9805, 0.0112, 0.3805], ["In", 0.2836, 0.2597, 0.3856], ["Ga", 0.0146, 0.5103, 0.3679], ["In", 0.2891, 0.7936, 0.3866], ["Ga", 0.5085, 0.9963, 0.3746], ["In", 0.6946, 0.2249, 0.3823], ["Ga", 0.4773, 0.4835, 0.3812], ["In", 0.7729, 0.7844, 0.3814], ["As", 0.128, 0.3628, 0.3433], ["As", 0.3857, 0.1269, 0.3412], ["As", 0.1163, 0.8802, 0.3475], ["As", 0.3815, 0.634, 0.3459], ["As", 0.602, 0.3727, 0.3415], ["As", 0.8723, 0.1418, 0.3442], ["As", 0.6217, 0.8679, 0.3397], ["As", 0.8809, 0.6349, 0.34], ["Ga", 0.9981, 0.25, 0.3042], ["In", 0.246, 0.9989, 0.305], ["Ga", 0.0068, 0.7569, 0.3039], ["In", 0.2535, 0.5045, 0.305], ["Ga", 0.4977, 0.2483, 0.3023], ["In", 0.7548, 0.0047, 0.304], ["Ga", 0.498, 0.7446, 0.304], ["In", 0.7459, 0.4966, 0.304], ["As", 0.1151, 0.125, 0.2659], ["As", 0.385, 0.375, 0.2659], ["As", 0.1151, 0.625, 0.2659], ["As", 0.385, 0.875, 0.2659], ["As", 0.6151, 0.125, 0.2659], ["As", 0.885, 0.375, 0.2659], ["As", 0.6151, 0.625, 0.2659], ["As", 0.885, 0.875, 0.2659], ["Ga", 0.0, 0.0, 0.2279], ["In", 0.25, 0.25, 0.2279], ["Ga", 0.0, 0.5, 0.2279], ["In", 0.25, 0.75, 0.2279], ["Ga", 0.5, 0.0, 0.2279], ["In", 0.75, 0.25, 0.2279], ["Ga", 0.5, 0.5, 0.2279], ["In", 0.75, 0.75, 0.2279], ["As", 0.1151, 0.375, 0.1899], ["As", 0.385, 0.125, 0.1899], ["As", 0.1151, 0.875, 0.1899], ["As", 0.385, 0.625, 0.1899], ["As", 0.6151, 0.375, 0.1899], ["As", 0.885, 0.125, 0.1899], ["As", 0.6151, 0.875, 0.1899], ["As", 0.885, 0.625, 0.1899], ["Ga", 0.0, 0.25, 0.152], ["In", 0.25, 0.0, 0.152], ["Ga", 0.0, 0.75, 0.152], ["In", 0.25, 0.5, 0.152], ["Ga", 0.5, 0.25, 0.152], ["In", 0.75, 0.0, 0.152], ["Ga", 0.5, 0.75, 0.152], ["In", 0.75, 0.5, 0.152], ["As", 0.1151, 0.125, 0.114], ["As", 0.385, 0.375, 0.114], ["As", 0.1151, 0.625, 0.114], ["As", 0.385, 0.875, 0.114], ["As", 0.6151, 0.125, 0.114], ["As", 0.885, 0.375, 0.114], ["As", 0.6151, 0.625, 0.114], ["As", 0.885, 0.875, 0.114], ["Ga", 0.9997, 0.9997, 0.0792], ["In", 0.2474, 0.2538, 0.0744], ["Ga", 0.001, 0.4999, 0.0739], ["In", 0.2484, 0.7526, 0.0757], ["Ga", 0.4999, 0.0003, 0.0745], ["In", 0.7441, 0.2558, 0.077], ["Ga", 0.4957, 0.5062, 0.0782], ["In", 0.7508, 0.751, 0.0736], ["As", 0.1164, 0.3802, 0.0332], ["As", 0.382, 0.1249, 0.0356], ["As", 0.1079, 0.8808, 0.0402], ["As", 0.3882, 0.6295, 0.0382], ["As", 0.616, 0.3932, 0.0412], ["As", 0.8806, 0.1201, 0.043], ["As", 0.6192, 0.8818, 0.0334], ["As", 0.8885, 0.6249, 0.0332], ["Ga", 0.9972, 0.2295, 0.0046], ["In", 0.2148, 0.0236, 0.0012], ["Ga", 0.9943, 0.7679, 0.9983], ["In", 0.2759, 0.4931, 0.9971], ["Ga", 0.4896, 0.2791, 0.0062], ["In", 0.7857, 0.9856, 0.9986], ["Ga", 0.5156, 0.7381, 0.9981], ["In", 0.7267, 0.5275, 0.9975], ["Zr", 0.2714, 0.7649, 0.9489], ["O", 0.2653, 0.7922, 0.6485], ["O", 0.4573, 0.7777, 0.5735], ["O", 0.6276, 0.9616, 0.6984], ["Ba", 0.2573, 0.8775, 0.5899], ["O", 0.4183, 0.9064, 0.4029], ["Ba", 0.8914, 0.1372, 0.6028], ["O", 0.2577, 0.3792, 0.647], ["O", 0.2593, 0.8728, 0.8149], ["Zr", 0.5828, 0.2097, 0.5408], ["Ba", 0.2539, 0.5769, 0.8688], ["Zr", 0.1142, 0.7413, 0.681], ["Ba", 0.8352, 0.8744, 0.6998], ["O", 0.5747, 0.5279, 0.4145], ["Zr", 0.3916, 0.7745, 0.7956], ["O", 0.1595, 0.3365, 0.8655], ["O", 0.4071, 0.3914, 0.7315], ["O", 0.1037, 0.749, 0.965], ["Ba", 0.3697, 0.9366, 0.8663], ["Ba", 0.7914, 0.5012, 0.4295], ["Zr", 0.3152, 0.2687, 0.8653], ["O", 0.1508, 0.1816, 0.7229], ["O", 0.024, 0.0736, 0.4215], ["O", 0.4156, 0.9128, 0.7626], ["O", 0.3872, 0.3639, 0.9811], ["Ba", 0.1152, 0.0393, 0.6752], ["Zr", 0.7412, 0.3798, 0.7649], ["O", 0.0939, 0.1332, 0.9797], ["Ba", 0.5679, 0.7242, 0.6258], ["O", 0.7375, 0.2828, 0.431], ["Ba", 0.9231, 0.3213, 0.5208], ["O", 0.2291, 0.6434, 0.7113], ["Ba", 0.678, 0.6849, 0.7826], ["O", 0.7194, 0.5122, 0.733], ["O", 0.4841, 0.674, 0.7601], ["Ba", 0.6026, 0.2527, 0.8454], ["O", 0.0176, 0.8154, 0.4961], ["O", 0.0625, 0.6101, 0.648], ["O", 0.2167, 0.0401, 0.4913], ["O", 0.9044, 0.0724, 0.6854], ["O", 0.2151, 0.4466, 0.5643], ["Ba", 0.9524, 0.7383, 0.6026], ["Zr", 0.964, 0.943, 0.5247], ["O", 0.4872, 0.5365, 0.6115], ["O", 0.9562, 0.0869, 0.4945], ["Zr", 0.7772, 0.0673, 0.8927], ["O", 0.6676, 0.5465, 0.4875], ["Ba", 0.2554, 0.803, 0.4949], ["O", 0.5907, 0.3334, 0.6526], ["Ba", 0.5328, 0.4849, 0.6944], ["Ba", 0.1796, 0.4747, 0.4522], ["Ba", 0.9679, 0.2478, 0.8356], ["O", 0.2684, 0.7704, 0.8995], ["O", 0.7087, 0.427, 0.9546], ["Ba", 0.2715, 0.5862, 0.6223], ["O", 0.9828, 0.7003, 0.7152], ["O", 0.2621, 0.5827, 0.5036], ["Ba", 0.7035, 0.1715, 0.6796], ["O", 0.6138, 0.9932, 0.9019], ["Ba", 0.0815, 0.2629, 0.9262], ["O", 0.708, 0.2311, 0.7435], ["O", 0.6425, 0.4151, 0.805], ["Ba", 0.224, 0.2338, 0.5421], ["O", 0.6, 0.0855, 0.4029], ["Ba", 0.1257, 0.7226, 0.764], ["Ba", 0.7839, 0.0734, 0.4507], ["Ba", 0.7175, 0.4297, 0.6068], ["O", 0.0103, 0.5387, 0.4126], ["O", 0.9074, 0.2877, 0.9698], ["Ba", 0.5526, 0.3742, 0.4643], ["O", 0.5049, 0.7925, 0.831], ["Ba", 0.8443, 0.6557, 0.5132], ["O", 0.8672, 0.3208, 0.6374], ["Ba", 0.2413, 0.059, 0.7746], ["Ba", 0.3868, 0.8146, 0.7067], ["Ba", 0.5584, 0.7179, 0.4464], ["Ba", 0.2156, 0.39, 0.7095], ["Ba", 0.0201, 0.9492, 0.9311], ["O", 0.0441, 0.9532, 0.5688], ["O", 0.7782, 0.0746, 0.9523], ["O", 0.8737, 0.9148, 0.3996], ["O", 0.1115, 0.2816, 0.4874], ["Ba", 0.4389, 0.5657, 0.5434], ["O", 0.2508, 0.9432, 0.955], ["O", 0.1678, 0.7022, 0.565], ["O", 0.5994, 0.143, 0.4939], ["O", 0.7157, 0.2411, 0.9035], ["Ba", 0.4223, 0.049, 0.4573], ["O", 0.4835, 0.1082, 0.5672], ["Ba", 0.0093, 0.7622, 0.4325], ["O", 0.8122, 0.8779, 0.536], ["O", 0.0175, 0.535, 0.495], ["Zr", 0.1149, 0.1322, 0.4628], ["O", 0.5868, 0.2194, 0.9732], ["O", 0.7705, 0.72, 0.4308], ["O", 0.4413, 0.8044, 0.9616], ["O", 0.7631, 0.6417, 0.6347], ["O", 0.9485, 0.1308, 0.8967], ["O", 0.0286, 0.0883, 0.7994], ["O", 0.6176, 0.6469, 0.9745], ["O", 0.966, 0.5416, 0.5644], ["Ba", 0.6115, 0.0092, 0.7594], ["Zr", 0.7435, 0.2579, 0.9529], ["Ba", 0.0533, 0.4023, 0.6154], ["O", 0.0137, 0.8535, 0.6544], ["Ba", 0.8991, 0.9379, 0.82], ["O", 0.4136, 0.4047, 0.8746], ["O", 0.2489, 0.186, 0.4319], ["O", 0.3812, 0.2, 0.8237], ["O", 0.1693, 0.8786, 0.7176], ["O", 0.845, 0.9077, 0.8903], ["Ba", 0.426, 0.4648, 0.7885], ["Ba", 0.4259, 0.3147, 0.6158], ["Ba", 0.9526, 0.1748, 0.7431], ["O", 0.2985, 0.5856, 0.9514], ["Zr", 0.1239, 0.5624, 0.5383], ["O", 0.7348, 0.2418, 0.5625], ["O", 0.8987, 0.3613, 0.7792], ["O", 0.4921, 0.3496, 0.5347], ["O", 0.778, 0.8692, 0.7707], ["O", 0.2905, 0.628, 0.8078], ["Ba", 0.4983, 0.4693, 0.9351], ["O", 0.7699, 0.1059, 0.842], ["O", 0.3744, 0.396, 0.406], ["Ba", 0.5762, 0.9132, 0.5398], ["O", 0.0332, 0.2432, 0.5698], ["Ba", 0.6927, 0.8103, 0.9247], ["O", 0.2273, 0.7375, 0.4324], ["Ba", 0.8736, 0.5476, 0.6835], ["Ba", 0.4644, 0.0538, 0.9463], ["O", 0.47, 0.8625, 0.488], ["O", 0.8806, 0.8526, 0.9761], ["O", 0.3274, 0.1507, 0.9007]]}, "structure_after_r2scan": {"lattice_angstrom": [[11.782, 0.0, 0.0], [0.0, 11.782, 0.0], [0.0, 0.0, 38.766]], "sites_fractional": [["Ga", 0.9813, 0.0082, 0.3785], ["In", 0.2839, 0.2542, 0.3847], ["Ga", 0.0214, 0.5107, 0.3685], ["In", 0.2873, 0.7937, 0.3857], ["Ga", 0.5109, 0.9949, 0.3734], ["In", 0.6979, 0.221, 0.3822], ["Ga", 0.4774, 0.4792, 0.3831], ["In", 0.7763, 0.782, 0.3803], ["As", 0.1272, 0.3591, 0.343], ["As", 0.3885, 0.1258, 0.3402], ["As", 0.117, 0.8789, 0.3461], ["As", 0.385, 0.6333, 0.3463], ["As", 0.6027, 0.3715, 0.3423], ["As", 0.8732, 0.1406, 0.3431], ["As", 0.6233, 0.8651, 0.3388], ["As", 0.8856, 0.633, 0.3397], ["Ga", 0.9975, 0.2499, 0.3037], ["In", 0.2474, 0.9992, 0.3047], ["Ga", 0.0077, 0.7564, 0.3035], ["In", 0.2538, 0.5041, 0.3058], ["Ga", 0.4992, 0.2493, 0.3023], ["In", 0.7545, 0.0042, 0.3039], ["Ga", 0.4976, 0.7441, 0.3039], ["In", 0.746, 0.4962, 0.3047], ["As", 0.1151, 0.125, 0.2659], ["As", 0.385, 0.375, 0.2659], ["As", 0.1151, 0.625, 0.2659], ["As", 0.385, 0.875, 0.2659], ["As", 0.6151, 0.125, 0.2659], ["As", 0.885, 0.375, 0.2659], ["As", 0.6151, 0.625, 0.2659], ["As", 0.885, 0.875, 0.2659], ["Ga", 0.0, 0.0, 0.2279], ["In", 0.25, 0.25, 0.2279], ["Ga", 0.0, 0.5, 0.2279], ["In", 0.25, 0.75, 0.2279], ["Ga", 0.5, 0.0, 0.2279], ["In", 0.75, 0.25, 0.2279], ["Ga", 0.5, 0.5, 0.2279], ["In", 0.75, 0.75, 0.2279], ["As", 0.1151, 0.375, 0.1899], ["As", 0.385, 0.125, 0.1899], ["As", 0.1151, 0.875, 0.1899], ["As", 0.385, 0.625, 0.1899], ["As", 0.6151, 0.375, 0.1899], ["As", 0.885, 0.125, 0.1899], ["As", 0.6151, 0.875, 0.1899], ["As", 0.885, 0.625, 0.1899], ["Ga", 0.0, 0.25, 0.152], ["In", 0.25, 0.0, 0.152], ["Ga", 0.0, 0.75, 0.152], ["In", 0.25, 0.5, 0.152], ["Ga", 0.5, 0.25, 0.152], ["In", 0.75, 0.0, 0.152], ["Ga", 0.5, 0.75, 0.152], ["In", 0.75, 0.5, 0.152], ["As", 0.1151, 0.125, 0.114], ["As", 0.385, 0.375, 0.114], ["As", 0.1151, 0.625, 0.114], ["As", 0.385, 0.875, 0.114], ["As", 0.6151, 0.125, 0.114], ["As", 0.885, 0.375, 0.114], ["As", 0.6151, 0.625, 0.114], ["As", 0.885, 0.875, 0.114], ["Ga", 0.9978, 0.0017, 0.0795], ["In", 0.2475, 0.254, 0.0741], ["Ga", 0.0002, 0.4995, 0.0744], ["In", 0.2523, 0.7491, 0.0761], ["Ga", 0.5012, 0.9988, 0.0743], ["In", 0.7441, 0.2557, 0.0767], ["Ga", 0.4966, 0.5057, 0.0772], ["In", 0.7494, 0.7506, 0.0736], ["As", 0.1141, 0.3808, 0.0339], ["As", 0.3832, 0.1226, 0.0363], ["As", 0.1117, 0.8811, 0.0436], ["As", 0.3878, 0.6285, 0.0369], ["As", 0.618, 0.3928, 0.0402], ["As", 0.8763, 0.1163, 0.0432], ["As", 0.6184, 0.8789, 0.0329], ["As", 0.8858, 0.6223, 0.0348], ["Ga", 0.9958, 0.2272, 0.0062], ["In", 0.2141, 0.0187, 0.0023], ["Ga", 0.0005, 0.7656, 0.0036], ["In", 0.2724, 0.4915, 0.9962], ["Ga", 0.4884, 0.2779, 0.0063], ["In", 0.7887, 0.9776, 0.9978], ["Ga", 0.5165, 0.7352, 0.9962], ["In", 0.7291, 0.5274, 0.9955], ["Zr", 0.2677, 0.7549, 0.9512], ["O", 0.2842, 0.7442, 0.6537], ["O", 0.4818, 0.7523, 0.5761], ["O", 0.6338, 0.8971, 0.6937], ["Ba", 0.275, 0.8388, 0.596], ["O", 0.4216, 0.9026, 0.4013], ["Ba", 0.8972, 0.1015, 0.5968], ["O", 0.2653, 0.3296, 0.6469], ["O", 0.2584, 0.8442, 0.8181], ["Zr", 0.5997, 0.1878, 0.5397], ["Ba", 0.2583, 0.5655, 0.8728], ["Zr", 0.1285, 0.6988, 0.6851], ["Ba", 0.8495, 0.8308, 0.7001], ["O", 0.5688, 0.5225, 0.4181], ["Zr", 0.4048, 0.7544, 0.8058], ["O", 0.1557, 0.3287, 0.8671], ["O", 0.4179, 0.3614, 0.7309], ["O", 0.1123, 0.7284, 0.9729], ["Ba", 0.3397, 0.9343, 0.8706], ["Ba", 0.7937, 0.5008, 0.4272], ["Zr", 0.3076, 0.2547, 0.8682], ["O", 0.1592, 0.1457, 0.7264], ["O", 0.0275, 0.0727, 0.4186], ["O", 0.4281, 0.8838, 0.7698], ["O", 0.3819, 0.3609, 0.9827], ["Ba", 0.1261, 0.0002, 0.6789], ["Zr", 0.7352, 0.3316, 0.7633], ["O", 0.0982, 0.1339, 0.9836], ["Ba", 0.5884, 0.7008, 0.6312], ["O", 0.7467, 0.276, 0.43], ["Ba", 0.9285, 0.3151, 0.5185], ["O", 0.2393, 0.6039, 0.7173], ["Ba", 0.7081, 0.6394, 0.7759], ["O", 0.7219, 0.4659, 0.7313], ["O", 0.5045, 0.6526, 0.772], ["Ba", 0.5935, 0.212, 0.8479], ["O", 0.0288, 0.7974, 0.4964], ["O", 0.0779, 0.5667, 0.6522], ["O", 0.2231, 0.0236, 0.4883], ["O", 0.9158, 0.0275, 0.6892], ["O", 0.2347, 0.4122, 0.5659], ["Ba", 0.9667, 0.6942, 0.6066], ["Zr", 0.9872, 0.9304, 0.5247], ["O", 0.5024, 0.5064, 0.6177], ["O", 0.969, 0.0659, 0.4919], ["Zr", 0.7788, 0.0513, 0.896], ["O", 0.7218, 0.5034, 0.4882], ["Ba", 0.264, 0.7861, 0.4973], ["O", 0.598, 0.277, 0.6473], ["Ba", 0.5455, 0.4282, 0.6887], ["Ba", 0.1897, 0.46, 0.4532], ["Ba", 0.9626, 0.2227, 0.8376], ["O", 0.2284, 0.7667, 0.9033], ["O", 0.7159, 0.4269, 0.9528], ["Ba", 0.2854, 0.5421, 0.6268], ["O", 0.9924, 0.6605, 0.7177], ["O", 0.2799, 0.5629, 0.5057], ["Ba", 0.7228, 0.1271, 0.675], ["O", 0.604, 0.9984, 0.9013], ["Ba", 0.081, 0.2398, 0.9269], ["O", 0.7144, 0.1851, 0.7391], ["O", 0.6346, 0.3625, 0.8029], ["Ba", 0.2144, 0.1804, 0.5429], ["O", 0.6032, 0.0815, 0.4016], ["Ba", 0.1371, 0.6928, 0.7691], ["Ba", 0.7924, 0.0674, 0.4499], ["Ba", 0.7247, 0.3939, 0.6067], ["O", 0.0217, 0.542, 0.4129], ["O", 0.9064, 0.2804, 0.9708], ["Ba", 0.5749, 0.3646, 0.4679], ["O", 0.4844, 0.7777, 0.8496], ["Ba", 0.8706, 0.6325, 0.5156], ["O", 0.8729, 0.2774, 0.6373], ["Ba", 0.2471, 0.0275, 0.7781], ["Ba", 0.3959, 0.7673, 0.7139], ["Ba", 0.542, 0.73, 0.4373], ["Ba", 0.2261, 0.3491, 0.7101], ["Ba", 0.0235, 0.9083, 0.9267], ["O", 0.0924, 0.9529, 0.5636], ["O", 0.7659, 0.0726, 0.9538], ["O", 0.8778, 0.9106, 0.3983], ["O", 0.1187, 0.2637, 0.4868], ["Ba", 0.448, 0.544, 0.5491], ["O", 0.2479, 0.9337, 0.9571], ["O", 0.1873, 0.6675, 0.5694], ["O", 0.6102, 0.1351, 0.4912], ["O", 0.7298, 0.2339, 0.9029], ["Ba", 0.4275, 0.0416, 0.4574], ["O", 0.4993, 0.0832, 0.5649], ["Ba", 0.0166, 0.7615, 0.4323], ["O", 0.8402, 0.8772, 0.5437], ["O", 0.039, 0.5157, 0.4975], ["Zr", 0.1214, 0.1194, 0.4605], ["O", 0.5785, 0.2302, 0.9697], ["O", 0.7603, 0.7203, 0.4292], ["O", 0.4424, 0.7986, 0.9588], ["O", 0.7815, 0.6042, 0.6377], ["O", 0.9525, 0.0967, 0.8987], ["O", 0.0266, 0.0585, 0.803], ["O", 0.6174, 0.6435, 0.9731], ["O", 0.986, 0.5099, 0.566], ["Ba", 0.6208, 0.9696, 0.7537], ["Zr", 0.7444, 0.255, 0.9524], ["Ba", 0.0619, 0.3625, 0.6156], ["O", 0.0357, 0.8123, 0.6559], ["Ba", 0.8906, 0.9139, 0.8228], ["O", 0.4159, 0.3834, 0.8748], ["O", 0.2565, 0.1751, 0.4303], ["O", 0.3633, 0.1534, 0.8313], ["O", 0.1806, 0.8386, 0.7209], ["O", 0.8272, 0.8852, 0.8925], ["Ba", 0.4313, 0.4479, 0.7876], ["Ba", 0.4296, 0.2753, 0.611], ["Ba", 0.958, 0.1368, 0.7453], ["O", 0.3023, 0.577, 0.9492], ["Zr", 0.1458, 0.5311, 0.5408], ["O", 0.7526, 0.2139, 0.56], ["O", 0.8905, 0.3213, 0.7797], ["O", 0.5217, 0.3348, 0.5387], ["O", 0.7848, 0.8349, 0.7705], ["O", 0.3015, 0.6091, 0.812], ["Ba", 0.5012, 0.4509, 0.9352], ["O", 0.7736, 0.0851, 0.8448], ["O", 0.3665, 0.3948, 0.4042], ["Ba", 0.5903, 0.8895, 0.5403], ["O", 0.0303, 0.2193, 0.567], ["Ba", 0.6453, 0.7946, 0.9129], ["O", 0.2352, 0.7408, 0.4328], ["Ba", 0.8901, 0.5023, 0.686], ["Ba", 0.4617, 0.0526, 0.9478], ["O", 0.4781, 0.8505, 0.4872], ["O", 0.8989, 0.8549, 0.9794], ["O", 0.306, 0.1524, 0.9078]]}, "definitions": "The barrier for holes is the channel's valence edge less the insulator's, and that for electrons is the insulator's conduction edge less the channel's. By our own rule, the glass's valence edge passes over one filled level for every 20 anions, which in oxides usually puts it 0.2 to 0.7 eV under the highest, and with nitrogen can put it further. Its conduction edge passes over up to as many empty levels that are spread over fewer than ten atoms.", "run_times": ["r²SCAN and HSE06 on the channel's crystal in our DFT code (8 atoms): 279 s on 16 vCPUs (AMD EPYC).", "melt, quench and vibrations of the glass with PET-MAD, 6 runs (88 atoms): 732 to 1,873 s each on 4 vCPUs (AMD EPYC, Intel Xeon).", "r²SCAN relaxation of the glass in our DFT code, 6 runs (88 atoms): 224 to 3,549 s each on 16 vCPUs (AMD EPYC, Intel Xeon).", "levels of the glass in our DFT code, once with HSE06 and twice with dielectric-dependent PBE0, 6 runs (88 atoms): 292 to 3,812 s each on 16 vCPUs (AMD EPYC, Intel Xeon).", "melt and quench of the insulator on the channel with PET-MAD, 10 runs (221 atoms): 909 to 2,658 s each on 16 vCPUs (AMD EPYC).", "r²SCAN relaxation of the stack in our DFT code, 10 runs (221 atoms): 402 to 1,176 s each on 16 vCPUs (Intel Xeon)."]}